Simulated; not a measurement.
{"formula": "Mo4Co2C", "space_group": "Fd-3m", "property": "electric field gradients and quadrupole couplings", "method": {"name": "r²SCAN", "program": "dft", "known_error": "In our tests on 74 crystals, none a known magnet or with a U, 83 quadrupole couplings lay typically 10% from the measured ones, but small ones can be far off, and in four salts with nearly degenerate d orbitals Fe's Mössbauer splittings were mostly 1.6 to 3 times too large."}, "notes": ["The gradients are for atoms at rest. Vzz is the tensor's principal value of largest size. A coupling is the size of eQVzz/h, for the isotope's tabulated quadrupole moment Q (Stone, IAEA, INDC(NDS)-0833, 2021). A site's number counts its element's sites in the structure's order.", "The gradients are those of the magnetic state, whose order, uneven filling of the orbitals or slight distortion can give a site a gradient or an asymmetry that the structure's symmetry forbids. Where it makes a site's atoms differ, the largest is given. An NQR line leaves out the hyperfine field of that order, which would split it.", "The remaining notes are on the crystal's structure and ground state.", "r²SCAN puts the magnetic metals Cr, Fe and Co too low in energy beside many of their compounds, so one that has been made can seem unstable, most of all where that element is among its competing phases.", "r²SCAN can give a metal moments that are too large, or that the real one lacks, and can choose the wrong order."], "caution": "Some of these results are doubtful; see the notes after them.", "values": {"sites": {"Mo1": {"Vzz_1e21_V_per_m2": -1.49, "asymmetry": 0.0, "isotope": "95Mo", "quadrupole_coupling_size_MHz": 0.791, "highest_NQR_line_MHz": 0.237}, "Mo2": {"Vzz_1e21_V_per_m2": -4.87, "asymmetry": 0.89, "isotope": "95Mo", "quadrupole_coupling_size_MHz": 2.59, "highest_NQR_line_MHz": 0.697}, "Co": {"Vzz_1e21_V_per_m2": -0.79, "asymmetry": 0.0, "Vzz_axis": "along ⟨111⟩", "isotope": "59Co", "quadrupole_coupling_size_MHz": 8.05, "highest_NQR_line_MHz": 1.73}, "C": {"Vzz_1e21_V_per_m2": -0.09, "asymmetry": 0.0}}}, "structure": {"origin_choice": 2, "cell": {"a": 11.242}, "sites": [["Mo", "16c", 0, 0, 0], ["Mo", "48f", 0.4353, 0.125, 0.125], ["Co", "32e", 0.2059, 0.2059, 0.2059], ["C", "16d", 0.5, 0.5, 0.5]], "relaxed_in": "r²SCAN", "starting_structure": "a calculated one from the Materials Project"}, "ground_state": {"method": "r²SCAN", "program": "dft", "energy_above_hull_meV_per_atom": 47, "magnetic_order": "ferromagnetic"}, "notes_on_the_results": {"notes": ["Among the atoms of Co, Vzz lies along 4 different directions.", "By Löwdin's projections, Co's d orbitals hold 7.78 electrons, and dxy + dx²−y² − (dxz + dyz)/2 − dz² is −0.03, with z along the axis of Vzz. These counts move charge from anions to cations, so they compare only between sites with like neighbours, and to about 0.03 electron. A positive imbalance makes Vzz more positive, but uneven p orbitals, which aren't counted, often outweigh it.", "At Mo1, Mo2 and C, a coarser mesh of k-points may change the gradient by up to a quarter, or by 0.04 × 10²¹ V/m² where it is small.", "Where the asymmetry is near 1, Vzz's sign and axis say little."]}, "run_times": {"this_property": ["r²SCAN single point with electric field gradients, 2 runs (28 atoms, spin-polarised): 33 s (6×6×6 k-mesh) and 57 s (7×7×7 k-mesh) on 16 vCPUs (AMD EPYC).", "r²SCAN single point (28 atoms, 8×8×8 k-mesh, spin-polarised): 79 s on 16 vCPUs (AMD EPYC).", "Together these used 45 vCPU-minutes."]}}